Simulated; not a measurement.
{"formula": "C2H2BrN3Zn", "space_group": "P2_1/c", "property": "one free layer's structure and bands, and the energy to peel it off the crystal", "method": {"name": "r²SCAN+rVV10, with HSE06 for the gap that is marked so", "program": "dft", "known_error": "In our tests its exfoliation energies lay within the wide scatter of measurements for three crystals and 35% under the one measurement for a fourth, the gaps of 11 monolayers were on average a fifth narrower than tunnelling spectra give on a substrate (which itself narrows them), and the ionisation energies of three dichalcogenides were within 0.15 eV of the usual values on a substrate, so that with the narrow gaps their affinities came out 0.4 to 0.6 eV too large, while wide-gap BN's ionisation energy was 1.5 eV too small. Those tests were all without HSE06."}, "notes": ["Energies are for each Å² that the layer has in the crystal.", "The layer's values leave out spin–orbit coupling.", "The shortest contact between the crystal's layers is H–H.", "The layer was relaxed with about 14 Å of vacuum between its images, keeping its symmetry, and wasn't tested for distortions or unstable vibrations.", "The space group and the ground state are the bulk crystal's, as are the sizes of the errors in the later notes, though their warnings about the method hold for the layer too.", "The remaining notes are on the crystal's structure and ground state.", "The gap in r²SCAN+rVV10 is typically 20 to 30% too narrow, by our tests."], "caution": "Some of these results are doubtful; see the notes after them.", "structure": {"free_layer": {"layer_group_in_its_standard_setting": "p2_1/b11", "cell": {"a": 8.488, "b": 9.382, "gamma": 90.0}, "columns": ["element", "x", "y", "height_Å"], "atoms": [["Zn", 0.5277, 0.0993, -1.613], ["Zn", 0.9723, 0.5992, -1.613], ["Zn", 0.0277, 0.4007, 1.613], ["Zn", 0.4723, 0.9008, 1.613], ["C", 0.7274, 0.8337, -1.835], ["C", 0.7726, 0.3337, -1.835], ["C", 0.2345, 0.7429, -0.157], ["C", 0.2655, 0.2429, -0.157], ["C", 0.7345, 0.7571, 0.157], ["C", 0.7655, 0.2571, 0.157], ["C", 0.2274, 0.6663, 1.835], ["C", 0.2726, 0.1663, 1.835], ["N", 0.6249, 0.9106, -1.148], ["N", 0.8751, 0.4106, -1.148], ["N", 0.7015, 0.2361, -1.058], ["N", 0.7985, 0.736, -1.058], ["N", 0.1301, 0.6385, -0.14], ["N", 0.3699, 0.1385, -0.14], ["N", 0.6301, 0.8615, 0.14], ["N", 0.8699, 0.3615, 0.14], ["N", 0.2015, 0.2639, 1.058], ["N", 0.2985, 0.764, 1.058], ["N", 0.1249, 0.5894, 1.148], ["N", 0.3751, 0.0894, 1.148], ["H", 0.7485, 0.3482, -2.887], ["H", 0.7515, 0.8482, -2.887], ["H", 0.2369, 0.3023, -1.05], ["H", 0.2631, 0.8023, -1.05], ["H", 0.7369, 0.1977, 1.05], ["H", 0.7631, 0.6977, 1.05], ["H", 0.2485, 0.1518, 2.887], ["H", 0.2515, 0.6518, 2.887], ["Br", 0.0661, 0.647, -3.697], ["Br", 0.4339, 0.147, -3.697], ["Br", 0.5661, 0.853, 3.697], ["Br", 0.9339, 0.353, 3.697]], "relaxed_in": "r²SCAN+rVV10"}, "bulk_crystal": {"cell": {"a": 6.256, "b": 9.613, "c": 9.727, "beta": 115.69}, "sites": [["Zn", "4e", 0.2287, 0.0739, 0.1806], ["C", "4e", 0.0402, 0.6793, 0.7732], ["C", "4e", 0.2364, 0.2506, 0.4336], ["N", "4e", 0.0419, 0.5974, 0.6647], ["N", "4e", 0.1309, 0.2239, 0.2834], ["N", "4e", 0.137, 0.1428, 0.9691], ["H", "4e", 0.1589, 0.6667, 0.8928], ["H", "4e", 0.3814, 0.1912, 0.5164], ["Br", "4e", 0.3588, 0.5495, 0.181]], "relaxed_in": "r²SCAN+rVV10", "starting_structure": "a measured one from the Crystallography Open Database"}}, "values": {"exfoliation_energy_meV_per_Å2": null, "exfoliation_energy_without_relaxing_the_layer_meV_per_Å2": 28.9, "layer_band_gap_eV": null, "layer_spacing_in_the_crystal_Å": 5.64, "shortest_contact_between_layers_Å": 2.63}, "ground_state": {"method": "r²SCAN+rVV10", "program": "dft", "energy_above_hull_meV_per_atom": 115, "magnetic_order": "none"}, "notes_on_the_results": {"notes": ["The state of the free layer is in doubt, since its cell was still changing at our limit on its steps. So the relaxed layer's figures are unreliable, and none is given as a value. Its structure is given as its runs left it.", "The layer changes its shape when it's freed, with atoms moving by up to 1.1 Å.", "Where the edges lie is less sure than the gap, since other valleys may come close.", "In HSE06, by the DFT code, at the same positions and without spin–orbit coupling, the layer's gap is 5.37 eV, direct or nearly so. The crystal's gap in HSE06 is 5.83 eV."]}, "run_times": {"this_property": ["r²SCAN+rVV10 single point, 10 runs (36 atoms): from 10 s to 13 s (both of those: 45 k-points) on 16 vCPUs (AMD EPYC), summing to 1.9 min.", "r²SCAN+rVV10 relaxation in a fixed cell, 12 runs (36 atoms): from 20 s (9 k-points, cell with vacuum, 8 steps) to 45 s (9 k-points, cell with vacuum, 9 steps) on 16 vCPUs (AMD EPYC), summing to 6.0 min.", "r²SCAN+rVV10 single point with band energies, 2 runs (36 atoms, 9 k-points, cell with vacuum): 23 s (bands at 10 k-points) and 31 s (bands at 26 k-points) on 16 vCPUs (AMD EPYC).", "HSE06 single point with band energies (36 atoms, 4 k-points, bands at 1 k-point, cell with vacuum): 37 s on 32 vCPUs (AMD EPYC).", "HSE06 single point with band energies (36 atoms, 12 k-points, bands at 5 k-points): 45 s on 16 vCPUs (AMD EPYC).", "Together these used 2.9 vCPU-hours."]}}